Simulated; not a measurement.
{"formula": "Ca2AlRuO6", "space_group": "C2/m", "property": "relaxed structure and formation energy", "method": {"name": "r²SCAN", "program": "dft", "known_error": "On oxides and halides in our tests, it missed measured formation enthalpies by 0.07 eV per atom and volumes by 1% on average. Its competing phases and elements may have used any of our builds. Put on one zero, their energies agreed within 0.13 meV per atom in nine of ten, but about one magnetic run in fifty ended in another state."}, "notes": ["A learned potential took the relaxation's first steps, and DFT finished it. No distortion of lower symmetry was looked for, except any that an order of spins or orbitals brings, so the crystal may be unstable against one.", "The hull is built from a list of measured and predicted phases of these elements, in the same method. Most of those were relaxed by a learned potential and then loosely by DFT, which in a few left the potential's cell as it was.", "In our tests the cohesive energies of 22 transition metals missed by 0.4 eV per atom on average, and a compound carries its elements' errors in proportion.", "A label such as O1 counts that element's sites, in the structure's order.", "The formation energy is relative to fcc Ca, fcc Al, hcp Ru and O₂ molecules.", "Our list of phases has no other structure of this formula, so none was compared.", "Its gap is called direct or indirect in the zone of the magnetic cell, which is 4 times as large as the crystal's primitive cell and folds its bands.", "The calculation leaves out spin–orbit coupling, which is strong on Ru, and can change or remove the moments, and with them the order and any gap.", "r²SCAN can choose the wrong magnetic order, or give one to a crystal that really has none."], "caution": "Some of these results are doubtful; see the notes after them.", "structure": {"cell": {"a": 9.217, "b": 5.326, "c": 5.368, "beta": 125.58}, "sites": [["Ca", "4i", 0.2506, 0, 0.76], ["Al", "2a", 0, 0, 0], ["Ru", "2d", 0, 0.5, 0.5], ["O", "4i", 0.2467, 0, 0.3251], ["O", "8j", 0.0424, 0.2467, 0.7958]], "relaxed_in": "r²SCAN", "before_relaxation": {"source": "a calculated one from the Alexandria database", "space_group": "C2/m", "cell": {"a": 9.322, "b": 5.395, "c": 5.427, "beta": 125.53}, "sites": [["Ca", "4i", 0.2506, 0, 0.7623], ["Al", "2a", 0, 0, 0], ["Ru", "2d", 0, 0.5, 0.5], ["O", "4i", 0.2461, 0, 0.3293], ["O", "8j", 0.0455, 0.2461, 0.7999]]}}, "values": {"formation_energy_eV_per_atom": -2.612, "energy_above_hull_meV_per_atom": 0, "cohesive_energy_eV_per_atom": 5.72, "band_gap_eV": 1.26, "gap_is_direct": false, "least_direct_gap_eV": 1.29, "density_g_per_cm3": 4.71, "volume_Å3_per_atom": 10.72, "magnetic_order": "antiferromagnetic", "kind_of_order_is_decided_in_this_method": true, "net_moment_μB_per_formula_unit": 0.0, "dimensions_of_bonding": 3, "is_polar": false, "nearest_neighbours_Å": {"Al–O": 1.89, "Ru–O": 1.94, "Ca–O": 2.31}, "neighbours": {"Ca": "11 O at 2.31 to 2.92 Å [1 more O at 3.05 Å]", "Al": "6 O (4 at 1.89 and 2 at 1.90 Å) [AlO₆ octahedron]", "Ru": "6 O at 1.94 Å [RuO₆ octahedron]", "O1": "1 Al at 1.90 Å, 1 Ru at 1.94 Å (Al–O–Ru 155°) and 3 Ca (1 at 2.31 and 2 at 2.70 Å)", "O2": "1 Al at 1.89 Å, 1 Ru at 1.94 Å (Al–O–Ru 161°) and 4 Ca (2 at 2.42, 1 at 2.91 and 1 at 2.92 Å)"}, "shortest_distances_of_other_pairs_Å": {"Ca–Ru": 3.23, "Ca–Al": 3.23, "Ca–Ca": 3.71, "Al–Ru": 3.75}, "lowest_mixture_of_other_formulas": [{"formula": "Ca4Ru2O9", "space_group": "P2_1/c", "share_of_atoms": 0.75, "formation_energy_eV_per_atom": -2.36, "structure_is_by_analogy": true}, {"formula": "Al2O3", "space_group": "R-3c", "share_of_atoms": 0.25, "formation_energy_eV_per_atom": -3.308, "structure_is_from": "the Materials Project"}], "energy_above_that_mixture_meV_per_atom": -15}, "notes_on_the_results": {"notes": ["Through its 11 O, Ca shares faces with 4 Ca, 3 Al and 3 Ru, edges with 2 Ca, 1 Al and 1 Ru, and corners with 10 Ca. Through its 6 O, Al shares faces with 6 Ca, edges with 2 Ca, and corners with 6 Ru. Through its 6 O, Ru shares faces with 6 Ca, edges with 2 Ca, and corners with 6 Al.", "In rougher runs, whose k-points may differ, another magnetic order lies only 1.7 meV per Ru above the one that is given, and has a gap in r²SCAN that is about 0.4 eV narrower.", "Without a U, the gap in r²SCAN of a compound with moments on an open d shell can be several times too narrow."]}, "run_times": {"relaxation_and_ground_state": ["The learned potential PET-MAD, first guess at the structure, which DFT may not use (10 atoms): 12 s on 4 vCPUs (Intel Xeon).", "r²SCAN single point, 6 runs (10 atoms): from 8 s (192 k-points, light settings) to 18 s (196 k-points, spin-polarised, light settings) on 4 vCPUs (AMD EPYC), summing to 86 s.", "r²SCAN single point, 10 runs (spin-polarised): from 6 s (20 atoms, 98 k-points, light settings) to 21 s (40 atoms, 96 k-points) on 16 vCPUs (AMD EPYC), summing to 2.0 min.", "r²SCAN relaxation, 3 runs (spin-polarised): from 14 s (10 atoms, 192 k-points, 6 steps) to 26 s (20 atoms, 192 k-points, 5 steps) on 16 vCPUs (AMD EPYC), summing to 55 s.", "r²SCAN single point with band energies, 2 runs (40 atoms, 96 k-points, spin-polarised): 41 s (bands at 31 k-points) and 48 s (bands at 45 k-points) on 16 vCPUs (AMD EPYC).", "Together these used 77 vCPU-minutes."]}}